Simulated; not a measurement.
{"formula": "Bi2FeSbO8", "space_group": "Cmmm", "property": "relaxed structure and formation energy", "method": {"name": "r²SCAN+U (U = 2.5 eV on Fe)", "program": "dft", "known_error": "On oxides and halides with a U in our tests, it missed measured formation enthalpies by 0.03 eV per atom and volumes by 1% on average. Its competing phases and elements may have used one too. Put on one zero, their energies agreed within 0.13 meV per atom in nine of ten, but about one magnetic run in fifty ended in another state."}, "notes": ["A learned potential took the relaxation's first steps, and DFT finished it. No distortion of lower symmetry was looked for, except any that an order of spins or orbitals brings, so the crystal may be unstable against one.", "The values with spin–orbit coupling rest on a further run, with no atom moved and the spins started along c. All the others leave it out. In our tests on four compounds of Pb, formation energies lay 0.12 eV per atom below measured enthalpies on average without the coupling, and 0.03 below with it.", "The hull is built from a list of measured and predicted phases of these elements, in the same method. Most of those were relaxed by a learned potential and then loosely by DFT, which in a few left the potential's cell as it was.", "The energies of the metals with a U, and of O₂, F₂ and Cl₂, each have a shift that is fitted to measured formation enthalpies.", "The states at the Fermi level are averaged over about 0.1 eV.", "A label such as O1 counts that element's sites, in the structure's order.", "Our list of phases has no other structure of this formula, so none was compared.", "r²SCAN+U can choose the wrong magnetic order, or give one to a crystal that really has none."], "caution": "Some of these results are doubtful; see the notes after them.", "structure": {"cell": {"a": 6.853, "b": 6.957, "c": 6.632}, "sites": [["Bi", "4k", 0, 0, 0.2449], ["Fe", "2b", 0.5, 0, 0], ["Sb", "2c", 0.5, 0, 0.5], ["O", "4g", 0.2152, 0, 0], ["O", "4h", 0.21, 0, 0.5], ["O", "8n", 0, 0.32, 0.261]], "relaxed_in": "r²SCAN+U (U = 2.5 eV on Fe)", "before_relaxation": {"source": "a calculated one from the Alexandria database", "space_group": "Cmmm", "cell": {"a": 6.954, "b": 7.052, "c": 6.702}, "sites": [["Bi", "4k", 0, 0, 0.2449], ["Fe", "2b", 0.5, 0, 0], ["Sb", "2c", 0.5, 0, 0.5], ["O", "4g", 0.2141, 0, 0], ["O", "4h", 0.2103, 0, 0.5], ["O", "8n", 0, 0.3214, 0.2591]]}}, "values": {"formation_energy_eV_per_atom": -1.338, "energy_above_hull_meV_per_atom": 124, "band_gap_eV": 0.0, "states_at_fermi_level_per_eV_per_atom": 0.22, "unenhanced_sommerfeld_coefficient_mJ_per_K2_per_mol_of_atoms": 0.51, "density_g_per_cm3": 7.6, "volume_Å3_per_atom": 13.17, "magnetic_order": "ferromagnetic", "kind_of_order_is_decided_in_this_method": false, "net_moment_μB_per_formula_unit": 4.18, "formation_energy_with_spin_orbit_eV_per_atom": -1.25, "band_gap_with_spin_orbit_eV": 0.0, "states_at_fermi_level_with_spin_orbit_per_eV_per_atom": 0.22, "dimensions_of_bonding": 3, "is_polar": false, "nearest_neighbours_Å": {"Fe–O": 1.95, "Sb–O": 1.99, "Bi–O": 2.19}, "neighbours": {"Bi": "6 O (2 at 2.19, 2 at 2.22 and 2 at 2.23 Å) [BiO₆ octahedron, angles 81 to 97°]", "Fe": "6 O (2 at 1.95 and 4 at 2.14 Å) [FeO₆ octahedron, angles 72 to 108°]", "Sb": "6 O (2 at 1.99 and 4 at 2.02 Å) [SbO₆ octahedron, angles 77 to 103°]", "O1": "1 Fe at 1.95 Å and 2 Bi at 2.19 Å", "O2": "1 Sb at 1.99 Å and 2 Bi at 2.22 Å", "O3": "1 Sb at 2.02 Å, 1 Fe at 2.14 Å and 1 Bi at 2.23 Å"}, "shortest_distances_of_other_pairs_Å": {"Bi–Bi": 3.25, "Fe–Sb": 3.32, "Bi–Fe": 3.79, "Bi–Sb": 3.82}, "lowest_mixture_of_other_formulas": [{"formula": "BiSbO4", "space_group": "C2/c", "share_of_atoms": 0.5, "formation_energy_eV_per_atom": -1.614, "structure_is_from": "the Materials Project"}, {"formula": "BiO2", "space_group": "C2/c", "share_of_atoms": 0.25, "formation_energy_eV_per_atom": -1.199, "structure_is_from": "the Materials Project"}, {"formula": "Fe2O3", "space_group": "R-3c", "share_of_atoms": 0.208, "formation_energy_eV_per_atom": -1.703, "structure_is_from": "the Materials Project"}, {"formula": "O2", "share_of_atoms": 0.042}], "energy_above_that_mixture_meV_per_atom": 124}, "notes_on_the_results": {"notes": ["Through its 6 O, Bi shares edges with 2 Bi, and corners with 4 Fe and 4 Sb. Through its 6 O, Fe shares edges with 2 Sb, and corners with 8 Bi. Through its 6 O, Sb shares edges with 2 Fe, and corners with 8 Bi.", "The formation energy is relative to rhombohedral Bi, Fe's fitted energy, rhombohedral Sb and O₂'s fitted energy.", "The magnetic order is undecided, since the lowest states are too close to rank with confidence.", "Occupations of the d shells' natural orbitals, out of 1 for each spin, with U = 2.5 eV on Fe: Fe, majority 1.00, 0.99 × 3, 0.97 and minority 0.28, 0.23, 0.13, 0.10, 0.04.", "The electrons with a U may settle in several states, and this is the lowest that a search found in this cell.", "The crystal comes out as a metal with its U, which suits insulators: a U favours moments, and an order of charges or orbitals that would open a gap can be missed."]}, "run_times": {"relaxation_and_ground_state": ["The learned potential PET-OMat, first guess at the structure, which DFT may not use (12 atoms): 12 s on 4 vCPUs (AMD EPYC).", "r²SCAN+U single point, 10 runs (12 atoms): from 10 s (72 k-points, spin-polarised) to 21 s (256 k-points, spin-polarised, light settings) on 4 vCPUs (AMD EPYC), summing to 2.6 min.", "r²SCAN+U single point, 10 runs (spin-polarised): from 7 s (24 atoms, 96 k-points, light settings) to 2.0 min (48 atoms, 192 k-points) on 16 vCPUs (AMD EPYC), summing to 4.5 min.", "r²SCAN+U search for the lowest filling of the orbitals, 2 runs (12 atoms, 3×3×3 k-mesh, spin-polarised, light settings): 10 to 11 s each on 4 vCPUs (AMD EPYC).", "r²SCAN+U relaxation, 3 runs (spin-polarised): from 16 s (12 atoms, 256 k-points, 6 steps) to 61 s (48 atoms, 60 k-points, 5 steps) on 16 vCPUs (AMD EPYC), summing to 99 s.", "r²SCAN+U single point with band energies (12 atoms, 768 k-points, bands at 236 k-points, spin-polarised): 32 s on 16 vCPUs (AMD EPYC).", "r²SCAN+U single point with density of states (12 atoms, 108 k-points, 864-point k-mesh for the density of states, spin-polarised): 10 s on 16 vCPUs (AMD EPYC).", "r²SCAN+U+SOC single point with density of states (12 atoms, 108 k-points, 864-point k-mesh for the density of states): 89 s on 16 vCPUs (AMD EPYC).", "Together these used 2.4 vCPU-hours."]}}